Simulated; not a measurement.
{"formula": "Eu2Co12P7", "space_group": "P-6", "property": "Mössbauer parameters", "of": {"nucleus": "151Eu"}, "method": {"name": "r²SCAN", "program": "dft", "known_error": "In our tests its isomer shifts missed 26 measured ones by 1.3 mm/s on average, of a range of 14."}, "notes": ["The parameters are for atoms at rest. Velocities are for the γ ray of 21.54 keV. The coupling is eQVzz, for the ground level's tabulated quadrupole moment Q of +903 mb (Stone, IAEA, INDC(NDS)-0833, 2021). A site's number counts its element's sites in the structure's order.", "The isomer shift is against EuF₃, from the density at the nucleus by a straight line that is fitted to the measured shifts of 26 sites. It spreads the shifts of Eu(II) about half as widely again as they are measured. For Eu(III) it has held only in oxides and a fluoride. Beside Cl and Br, r²SCAN left that ion partly divalent, and its shift 4 mm/s too low. We haven't compared this nucleus's calculated couplings with measured ones.", "Spin–orbit coupling is left out, which can move the gradients at and beside Eu. In our tests it moved some heavy elements' by next to nothing, and Bi's in Bi₂Se₃ by over half.", "The gradients are those of the magnetic state, whose order, uneven filling of the orbitals or slight distortion can give a site a gradient or an asymmetry that the structure's symmetry forbids.", "In a metal, Eu that is really trivalent or of intermediate valence can come out too nearly divalent, with a shift that is several mm/s too low.", "The remaining notes are on the crystal's structure and ground state.", "r²SCAN puts Eu's filled 4f levels too high, which narrows the gap of a compound of divalent Eu or closes it, and its volume can be 5% too small. It also binds trivalent Eu too weakly, by about 0.6 eV for each Eu atom beyond its usual error, in our test against measurement. r²SCAN puts the magnetic metals Cr, Fe and Co too low in energy beside many of their compounds, so one that has been made can seem unstable, most of all where that element is among its competing phases.", "r²SCAN can give a metal moments that are too large, or that the real one lacks, and can choose the wrong order."], "caution": "The crystal's structure or ground state is in some doubt; see the notes after the results.", "structure": {"cell": {"a": 8.972, "c": 3.639}, "sites": [["Eu", "1a", 0, 0, 0], ["Eu", "1d", "1/3", "2/3", 0.5], ["Co", "3j", 0.0912, 0.3904, 0], ["Co", "3j", 0.395, 0.2161, 0], ["Co", "3k", 0.0495, 0.7625, 0.5], ["Co", "3k", 0.5494, 0.1265, 0.5], ["P", "1e", "2/3", "1/3", 0], ["P", "3j", 0.0774, 0.636, 0], ["P", "3k", 0.2665, 0.0426, 0.5]], "relaxed_in": "r²SCAN", "starting_structure": "a calculated one from the Materials Project"}, "values": {"sites": {"Eu1": {"isomer_shift_mm_per_s": -4.9, "quadrupole_coupling_mm_per_s": null}, "Eu2": {"isomer_shift_mm_per_s": -4.3, "quadrupole_coupling_mm_per_s": null}}, "mean_isomer_shift_mm_per_s": -4.6}, "ground_state": {"method": "r²SCAN", "program": "dft", "energy_above_hull_meV_per_atom": 3, "magnetic_order": "ferromagnetic", "kind_of_order_is_decided_in_this_method": false}, "notes_on_the_results": {"notes": ["At Eu1 the calculation gives a quadrupole coupling eQVzz of +1.19 mm/s, from Vzz = +0.95 along c and η = 0, with Vzz in 10²¹ V/m².", "At Eu2 the calculation gives a quadrupole coupling eQVzz of −4.54 mm/s, from Vzz = −3.61 along c and η = 0, with Vzz in 10²¹ V/m².", "No quadrupole coupling is given as a value, since the f shell isn't half full, and this calculation can't be relied on for which of its orbitals are filled.", "No hyperfine field is given, since in our tests at Eu and Gd its contact part was 3 to 8 times the whole measured field.", "The remaining notes are on the crystal's structure and ground state.", "The magnetic order is undecided, since the lowest states are too close to rank with confidence."]}, "run_times": {"this_property": ["r²SCAN single point with electric field gradients, 2 runs (21 atoms, spin-polarised): 3.6 min (504 k-points) and 5.0 min (882 k-points) on 16 vCPUs (AMD EPYC)."]}}